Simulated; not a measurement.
{"formula": "Ba2Nb6O15(TeO3)2", "space_group": "C2/m", "property": "relaxed structure and formation energy", "method": {"name": "r²SCAN", "program": "dft", "known_error": "On oxides and halides in our tests, it missed measured formation enthalpies by 0.07 eV per atom and volumes by 1% on average. Its competing phases and elements may have used one too. Put on one zero, their energies agreed within 0.13 meV per atom in nine of ten, but about one magnetic run in fifty ended in another state."}, "notes": ["The values with spin–orbit coupling rest on a further run, with no atom moved. All the others leave it out.", "The hull is built from a list of measured and predicted phases of these elements, in the same method. Most of those were relaxed by a learned potential and then loosely by DFT, which in a few left the potential's cell as it was.", "In our tests the cohesive energies of 22 transition metals missed by 0.4 eV per atom on average, and a compound carries its elements' errors in proportion.", "A label such as Nb1 counts that element's sites, in the structure's order.", "The formation energy is relative to bcc Ba, bcc Nb, trigonal Te and O₂ molecules.", "Our list of phases has no other structure of this formula, so none was compared.", "The gap in r²SCAN is typically 20 to 30% too narrow, by our tests."], "caution": "Some of these results are doubtful; see the notes after them.", "values": {"formation_energy_eV_per_atom": -2.679, "energy_above_hull_meV_per_atom": 0, "cohesive_energy_eV_per_atom": 6.13, "band_gap_eV": 2.74, "gap_is_direct": false, "least_direct_gap_eV": 2.76, "density_g_per_cm3": 5.16, "volume_Å3_per_atom": 14.77, "magnetic_order": "none", "formation_energy_with_spin_orbit_eV_per_atom": -2.675, "band_gap_with_spin_orbit_eV": 2.73, "least_direct_gap_with_spin_orbit_eV": 2.75, "dimensions_of_bonding": 3, "is_polar": false, "nearest_neighbours_Å": {"Nb–O": 1.84, "Te–O": 1.88, "Ba–O": 2.8}, "neighbours": {"Ba": "11 O at 2.80 to 3.18 Å [2 more O at 3.78 Å]", "Nb1 and Nb3": "6 O at 1.84 to 2.20 Å [NbO₆ octahedron, uneven bonds, angles 78 to 100°]", "Nb2": "6 O at 1.85 to 2.20 Å [NbO₆ octahedron, uneven bonds, angles 80 to 101°]", "Te": "3 O (1 at 1.88 and 2 at 1.89 Å) [TeO₃ trigonal pyramid]", "O1, O5 and O7": "2 Nb at 1.84 to 2.04 Å (166 to 180° apart)", "O2": "2 Nb at 2.01 Å (102° apart) and 2 Ba at 2.81 Å", "O3 and O6": "2 Nb at 1.94 to 2.04 Å (167 to 170° apart) and 1 Ba at 3.15 to 3.18 Å", "O4 and O8": "1 Te at 1.88 to 1.89 Å, 1 Nb at 2.20 Å (Te–O–Nb 109 to 116°) and 2 Ba at 2.80 to 2.99 Å"}, "shortest_distances_of_other_pairs_Å": {"Nb–Nb": 3.14, "Ba–Nb": 3.81}, "lowest_mixture_of_other_formulas": [{"formula": "BaNb2O6", "space_group": "P2_1/c", "share_of_atoms": 0.581, "formation_energy_eV_per_atom": -3.121, "structure_is_from": "the Materials Project"}, {"formula": "Nb2O5", "space_group": "C2/c", "share_of_atoms": 0.226, "formation_energy_eV_per_atom": -2.889, "structure_is_from": "the Materials Project"}, {"formula": "TeO2", "space_group": "P4_32_12", "share_of_atoms": 0.194, "formation_energy_eV_per_atom": -1.056, "structure_is_from": "the Materials Project"}], "energy_above_that_mixture_meV_per_atom": -10}, "measured": ["Measured at an unlisted temperature: a = 16.699 Å, b = 5.671 Å, c = 9.611 Å and β = 96.92° (Zeitschrift für Naturforschung B 51, 1411, 1996; COD 2002790). The relaxed volume is 1.3% larger. In the measured cell, the relaxed fractional coordinates put every atom within 0.06 Å of its measured place.", "Measured: volume 14.57 Å³/atom (diffraction)."], "structure": {"cell": {"a": 16.757, "b": 5.705, "c": 9.645, "beta": 96.78}, "sites": [["Ba", "4i", 0.1393, 0, 0.5285], ["Nb", "4i", 0.0982, 0, 0.9155], ["Nb", "4i", 0.3234, 0, 0.8308], ["Nb", "4i", 0.4808, 0, 0.3369], ["Te", "4i", 0.2746, 0, 0.2493], ["O", "2a", 0, 0, 0], ["O", "4h", 0, 0.2788, 0.5], ["O", "4i", 0.2095, 0, 0.8496], ["O", "4i", 0.358, 0, 0.3975], ["O", "4i", 0.4183, 0, 0.7209], ["O", "8j", 0.0659, 0.2408, 0.7788], ["O", "8j", 0.145, 0.2489, 0.0535], ["O", "8j", 0.2183, 0.2407, 0.331]], "relaxed_in": "r²SCAN", "before_relaxation": {"source": "a measured one from the Crystallography Open Database", "space_group": "C2/m", "cell": {"a": 16.699, "b": 5.671, "c": 9.611, "beta": 96.92}, "sites": [["Ba", "4i", 0.1386, 0, 0.5231], ["Nb", "4i", 0.0983, 0, 0.9167], ["Nb", "4i", 0.3238, 0, 0.8293], ["Nb", "4i", 0.4802, 0, 0.3366], ["Te", "4i", 0.2756, 0, 0.2464], ["O", "2a", 0, 0, 0], ["O", "4h", 0, 0.278, 0.5], ["O", "4i", 0.2096, 0, 0.854], ["O", "4i", 0.3587, 0, 0.3962], ["O", "4i", 0.4182, 0, 0.7183], ["O", "8j", 0.0667, 0.2406, 0.7798], ["O", "8j", 0.1442, 0.2485, 0.0547], ["O", "8j", 0.2196, 0.243, 0.329]]}}, "notes_on_the_results": {"notes": ["A learned potential took the relaxation's first steps, and DFT finished it. Its relaxation looked for no distortion of lower symmetry, except any that an order of spins or orbitals brings. A separate calculation of its harmonic phonons, in the same method, gave an imaginary mode. That may mean that the crystal would distort at 0 K. These values are for the structure as given.", "Through its 11 O, Ba shares faces with 4 Nb, edges with 3 Ba and 3 Te, and corners with 2 Ba and 4 Nb. Through its 6 O, Nb1 shares a face with 1 Ba, and corners with 6 Nb (Nb–O–Nb 167 to 180°). Through its 6 O, Nb2 shares a face with 1 Ba, and corners with 2 Ba, 4 Nb (Nb–O–Nb 166 to 173°) and 2 Te. Through its 6 O, Nb3 shares faces with 2 Ba, an edge with 1 Nb, and corners with 2 Ba, 3 Nb (Nb–O–Nb 166 to 170°) and 1 Te. Through its 3 O, Te shares edges with 3 Ba, and corners with 3 Nb.", "The relaxed crystal is itself among the listed phases, one from the Materials Project, and the Materials Project or the COD lists a sample in its space group.", "No moments survive from a start with parallel spins.", "The band gap is indirect, from the zone-boundary point k = (1, 0, −0.5) to a point near k = (0, 0.07, 0.5). The least direct gap lies at the zone-boundary point k = (1, 0, −0.5). Here k is in the reciprocal axes of the conventional cell."]}, "run_times": {"relaxation_and_ground_state": ["The learned potential PET-MAD, first guess at the structure, which DFT may not use (31 atoms): 21 s on 4 vCPUs (AMD EPYC).", "r²SCAN single point, 2 runs (31 atoms): 11 s (24 k-points, spin-polarised) and 16 s (96 k-points) on 16 vCPUs (AMD EPYC).", "r²SCAN single point (31 atoms, 16 k-points): 17 s on 4 vCPUs (AMD EPYC).", "r²SCAN relaxation (31 atoms, 24 k-points, 9 steps): 17 s on 16 vCPUs (AMD EPYC).", "r²SCAN single point with band energies, 3 runs (31 atoms, 24 k-points): from 12 s (bands at 35 k-points) to 16 s (bands at 65 k-points) on 16 vCPUs (AMD EPYC), summing to 42 s.", "r²SCAN+SOC single point with band energies (31 atoms, 16 k-points, bands at 12 k-points): 22 s on 16 vCPUs (AMD EPYC).", "Together these used 31 vCPU-minutes."]}}